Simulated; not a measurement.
{"formula": "BaRu2O6", "space_group": "Pbam", "property": "altermagnetism and spin splitting", "method": {"name": "r²SCAN", "program": "dft", "known_error": "Its classing of a given order agreed with a second analysis for all 137 antiferromagnets in our tests, so it is as sure as the calculated order and structure."}, "notes": ["The remaining notes are on the crystal's structure and ground state.", "r²SCAN can choose the wrong magnetic order, or give one to a crystal that really has none."], "caution": "The crystal's structure or ground state is in some doubt; see the notes after the results.", "values": {"is_altermagnet": false, "largest_spin_moment_within_a_sphere_μB": 1.22, "best_other_order_less_best_altermagnet_meV_per_magnetic_atom": -238}, "structure": {"cell": {"a": 6.037, "b": 10.097, "c": 3.815}, "sites": [["Ba", "2a", 0, 0, 0], ["Ru", "4h", 0.0758, 0.3549, 0.5], ["O", "4g", 0.0846, 0.3519, 0], ["O", "4h", 0.1177, 0.7973, 0.5], ["O", "4h", 0.1935, 0.5357, 0.5]], "relaxed_in": "r²SCAN", "starting_structure": "a calculated one from the Open Quantum Materials Database"}, "ground_state": {"method": "r²SCAN", "program": "dft", "energy_above_hull_meV_per_atom": 62, "magnetic_order": "antiferromagnetic"}, "notes_on_the_results": {"notes": ["In the calculated order, spins are opposed in all of the Ru–Ru pairs at 3.07 Å and in all at 3.69 Å. The real crystal's pattern can be another.", "It isn't an altermagnet, since a translation takes one spin's atoms to the other's, which makes the two spins' bands the same at every k-point. Of the orders that were searched, the best altermagnet lies 238 meV per Ru higher. That compares the best order of each sort on the structure and k-points of the search's rougher runs, and so leaves out what each gains by relaxing.", "The remaining notes are on the crystal's structure and ground state.", "The crystal lies 62 meV per atom above another structure of this formula, one built by analogy with a form of SrRu₂O₆, in space group P-31m.", "Without a U, the gap in r²SCAN of a compound with moments on an open d shell can be several times too narrow.", "The ground state leaves out spin–orbit coupling, which is strong on Ru, and can change or remove the moments, and with them the order and any gap."]}}